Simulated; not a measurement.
{"formula": "BaTb2S4", "space_group": "Pnma", "property": "point defect", "of": {"defect": "interstitial Tb"}, "method": {"name": "HSE06 supercell at one k-point, with the atoms held where r²SCAN+rVV10 left them after a search in PBEsol, and corrected for its size, with the 4f electrons of Tb held in the core, as many as Tb³⁺ has", "program": "VASP 6.6.1, with our DFT code for the band gap and the permittivities, and pydefect 0.10.1 for the correction", "known_error": "This sort of defect wasn't checked systematically, but donors' levels deeper than 0.1 eV were 0.3 eV from measured ones on average, and anion vacancies' 0.5 eV; any level at which the 4f shell of Tb gains or loses an electron is missing, and so is any charge that needs one."}, "notes": ["Charges from +3 to −1 were calculated, in a supercell of 84 atoms whose images lie 12.1 Å apart. There, at one mean-value k-point, away from Γ, VASP relaxed 14 defect structures with PBEsol, and then, with r²SCAN+rVV10, the best at each charge that the defect held. A relaxation stops, often at its first step in the second functional, once it is predicted to gain under 4 meV more in the first or 8 meV in the second, and that gain is counted. One that runs out of steps may have up to 50 meV left. The size correction (after Kumagai and Oba) uses a static permittivity of 13.7 to 15.5 by axis.", "Each charge's spin was chosen at a k-point that splits degenerate levels, and in PBEsol unless another came close there, so a higher one may be the true one. Only its likeliest places were calculated, so a lower one may have been missed. Only the nearest neighbours are listed, so longer bonds may be left out.", "The remaining notes are on the crystal's structure and ground state.", "Tb is calculated as trivalent, with its 4f electrons held in the core, so their moment and levels are left out. Its PAW file is pslibrary's, regenerated with an added f projector that was set by agreement with VASP.", "The gap in r²SCAN+rVV10 is usually too narrow, but the 4f levels that are left out, above all Pr's and Tb's, can really lie inside a wide gap, and make the real one narrower still."], "caution": "Some of these results are doubtful; see the notes after them.", "values": {"host_band_gap_eV": 2.58, "stable_charges": [3, 2, 1, 0], "further_charges_may_be_stable": true, "transition_levels": [{"charges": "+3/+2", "above_valence_band_eV": 2.05, "below_conduction_band_eV": 0.52}, {"charges": "+2/+1", "above_valence_band_eV": null, "below_conduction_band_eV": null}, {"charges": "+1/0", "above_valence_band_eV": null, "below_conduction_band_eV": null}]}, "structure": {"cell": {"a": 12.22, "b": 4.044, "c": 14.525}, "sites": [["Ba", "4c", 0.2432, 0.25, 0.1614], ["Tb", "4c", 0.0697, 0.25, 0.392], ["Tb", "4c", 0.0781, 0.25, 0.8979], ["S", "4c", 0.0808, 0.25, 0.5781], ["S", "4c", 0.2916, 0.25, 0.8345], ["S", "4c", 0.3737, 0.25, 0.5229], ["S", "4c", 0.4791, 0.25, 0.2827]], "relaxed_in": "r²SCAN+rVV10", "starting_structure": "a calculated one from the Materials Project"}, "ground_state": {"method": "r²SCAN+rVV10", "program": "our DFT code", "energy_above_hull_meV_per_atom": 0, "magnetic_order_without_4f_moments": "none"}, "notes_on_the_results": {"notes": ["VASP then ran HSE06 on five of the defect's structures and on the perfect cell, with the atoms held. Those are the states that were stable in r²SCAN or might become so, and the hybrid hasn't tested any other charge. The valence-band top is the perfect cell's highest level, moved by r²SCAN's step from its k-point to the true top, and the gap of 2.6 eV is HSE06's by our DFT code. The 4f electrons of Tb are held in the core, so any band edge, level or trapping that they would bring is left out.", "A carrier is widely spread in the hybrid. In so small a cell its exchange with itself and the size correction then make its level too deep, so that isn't settled.", "As the Fermi level rises through the gap, the defect's charge goes from +3 to +2, then +1, then 0. (+3/+2) lies 2.05 eV above the valence-band top and 0.52 eV below the conduction-band bottom. (+2/+1) isn't settled, and came out 2.39 eV above the valence-band top and 0.19 eV below the conduction-band bottom. (+1/0) isn't settled: at a charge of 0, a further electron may well be held like the one before it, but this method can't show by how much. It isn't known whether the defect can turn negative.", "Counting from the valence-band top, the study from r²SCAN+rVV10's energies, in the same gap, has (+3/+2) at 1.90 eV; (+2/+1) not settled; (+1/0) not settled. That study's energy at a charge of +2 isn't plain r²SCAN's, whose self-interaction tends to spread a carrier. The trapped electron's energy is taken from its orbital, as calculated in the same structure without that carrier. Not all of that study's levels are settled.", "At a charge of +3, it has 5 S at 2.51 to 2.71 Å. At a charge of +2, with one unpaired electron and 38% of the atoms' spin on one Tb, it has 5 S at 2.53 to 2.73 Å and 1 Ba at 3.05 Å. At a charge of +1, with two unpaired electrons and 54% of the atoms' spin on two Tb, it has 5 S at 2.59 to 2.83 Å and 1 Ba at 3.01 Å.", "At a charge of +1 a carrier has a wide orbital, which in so small a cell gains up to 0.06 eV too much by exchange with itself, so it may be bound that much less. With self-interaction taken out, the study in r²SCAN traps an electron 0.67 eV from the conduction-band bottom, at a charge of +2. Methods can differ by half an eV or more on such a carrier, even on one structure.", "These further numbers aren't settled. By HSE06's own states, at +3, +2, +1 and 0, (+1/0) lies 0.07 eV inside the conduction band. The energy of so spread an electron depends on the cell. At its one k-point, the perfect crystal's lowest empty level lies 0.29 eV above the conduction-band bottom, and the electron gains up to 0.06 eV by exchange with itself.", "HSE06 often makes so wide a gap too narrow, by a few tenths of an eV or, in the widest, by over 2 eV, so levels may lie further from one edge or both than is given, and one just inside the true gap may be missed."]}, "run_times": {"this_property": ["Our DFT code, r²SCAN single point (28 atoms, 12 k-points): 29 s on 4 vCPUs (Intel Xeon).", "Our DFT code, r²SCAN single point (28 atoms, 81 k-points): 12 s on 16 vCPUs (Intel Xeon).", "Our DFT code, r²SCAN single point with band energies (28 atoms, 12 k-points, bands at 45 k-points): 22 s on 16 vCPUs (Intel Xeon).", "Our DFT code, r²SCAN single point with band energies, 2 runs (28 atoms, bands at 4 k-points): 35 s (24 k-points) and 40 s (12 k-points) on 4 vCPUs (Intel Xeon).", "Our DFT code, HSE06 single point (28 atoms, 12 k-points): 2.6 min on 32 vCPUs (Intel Xeon).", "Our DFT code, r²SCAN DFPT Γ-point phonons, permittivity and Born charges with their ground state (28 atoms, 24 k-points, 160-point k-mesh for the field's response in a reduced basis): 34 min on 16 vCPUs (Intel Xeon).", "pydefect, finite-size charge corrections, 26 runs: 2 to 8 s each on 4 vCPUs (AMD EPYC), summing to 77 s.", "Its runs, timed or not, include those on the perfect crystal, and the semilocal search for the defect's structures."]}}